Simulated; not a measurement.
{"formula": "Sr2Sb2O2Se3", "space_group": "C2/m", "property": "point defect", "of": {"defect": "N on Se's site", "site": ["Se", "4i", 0.3686, 0, 0.2966]}, "method": {"name": "HSE06 supercell at one k-point, with the atoms held where r²SCAN left them after a search in PBEsol, and corrected for its size", "program": "VASP 6.6.1, with our DFT code for the band gap and the permittivities, and pydefect 0.10.1 for the correction"}, "notes": ["Only the nearest neighbours are listed, so longer bonds may be left out.", "A shallow level's depth isn't the hybrid's own, since the model takes its mass and permittivity from the study in r²SCAN.", "The remaining notes are on the crystal's structure and ground state.", "A measured crystal that otherwise matches it is reported with a distortion to a lower symmetry, which the calculated one lacks."], "caution": "Some of these results are doubtful; see the notes after them.", "values": {"host_band_gap_eV": 1.16, "stable_charges": [0, -1], "transition_levels": [{"charges": "0/-1", "above_valence_band_eV": 0.0, "below_conduction_band_eV": 1.16, "kind": "shallow acceptor"}]}, "structure": {"cell": {"a": 13.394, "b": 4.036, "c": 9.561, "beta": 123.43}, "sites": [["Sr", "4i", 0.1021, 0, 0.3938], ["Sb", "4i", 0.3082, 0, 0.8553], ["O", "4i", 0.3137, 0, 0.6547], ["Se", "2a", 0, 0, 0], ["Se", "4i", 0.3686, 0, 0.2966]], "relaxed_in": "r²SCAN", "starting_structure": "a calculated one from the Alexandria database"}, "ground_state": {"method": "r²SCAN", "program": "our DFT code", "energy_above_hull_meV_per_atom": 0, "magnetic_order": "none"}, "notes_on_the_results": {"notes": ["By its imaginary polar vibration the perfect crystal would distort at 0 K, and these numbers are for the undistorted form.", "Charges from +1 to −1 were calculated, in a supercell of 54 atoms whose images lie 10.1 Å apart. There, at one mean-value k-point, away from Γ, VASP relaxed eleven defect structures with PBEsol, and then, with r²SCAN, the best at each charge that the defect held. A relaxation stops, often at its first step in the second functional, once it is predicted to gain under 4 meV more in the first or 8 meV in the second, and that gain is counted. One that runs out of steps may have up to 50 meV left. The size correction (after Kumagai and Oba) uses a static permittivity taken as 9 to over 200 by axis. In our DFT code's perturbation theory with r²SCAN a polar vibration is imaginary, at 20i cm⁻¹, so the crystal has no static permittivity of its own, and that vibration is taken as real and very soft. Of two sites it is on the one that is lowest at a charge of −1, by 0.03 eV in PBEsol. Its other charges were started only there, and on another site its levels may differ.", "VASP then ran HSE06 on two of the defect's structures and on the perfect cell, with the atoms held. Those are the states that were stable in r²SCAN or might become so, and the hybrid hasn't tested any other charge. The valence-band top is the perfect cell's highest level, moved by r²SCAN's step from its k-point to the true top, and the gap of 1.2 eV is HSE06's by our DFT code. These values leave out spin–orbit coupling, which narrows the ground state's gap by 0.06 eV.", "As the Fermi level rises through the gap, the defect's charge goes from 0 to −1. (0/−1) is shallow: no deeper state of its hole was found, and a hydrogen-like model with a calculated band mass of 0.37 free-electron masses binds it by under 0.01 eV. No positive state was found to be stable in the gap.", "Counting from the valence-band top, the study from r²SCAN's energies, in the same gap, has (0/−1) shallow, under 0.01 eV from the valence-band top by a hydrogen-like model.", "At a charge of −1, it has 2 Sb at 2.03 Å, 2 O at 3.00 Å and 2 Sr at 3.49 Å, where Se had 2 Sb at 2.83 Å, 4 Sr at 3.39 to 3.42 Å and 2 O at 3.39 Å (of which 2 Sr are now 3.84 Å away), and lies 0.5 Å off the site.", "In HSE06 some of the charge is in a band at a charge of 0, so that state is left out.", "These further numbers aren't settled. A state at a charge of 0 isn't counted, since some of the charge is in a band. If it is counted, then by HSE06's own states, at 0 and −1, (0/−1) lies 0.27 eV inside the valence band. The energy of so spread a hole depends on the cell. At its one k-point, the perfect crystal's highest filled level lies 0.34 eV below the valence-band top, and the hole gains up to 0.10 eV by exchange with itself.", "The remaining notes are on the crystal's structure and ground state.", "Without spin–orbit coupling, a narrow gap in r²SCAN of a compound of Sb, Te, Hg or Tl can be too wide as well as too narrow."], "on_the_method": {"known_error": "Only two deep acceptors' levels were checked, which were 0.06 and 0.13 eV deeper than measured."}}, "run_times": {"this_property": ["Our DFT code, r²SCAN single point (9 atoms, 48 k-points): 8 s on 4 vCPUs (Intel Xeon).", "Our DFT code, HSE06 single point with band energies (9 atoms, 81 k-points, bands at 6 k-points): 87 s on 16 vCPUs (AMD EPYC).", "Our DFT code, r²SCAN single point with band energies (9 atoms, 108 k-points, bands at 4 k-points): 9 s on 4 vCPUs (AMD EPYC).", "Our DFT code, r²SCAN DFPT Γ-point phonons, permittivity and Born charges with their ground state (9 atoms, 108 k-points, 375-point k-mesh for the density and further k-points of its own for the field's response): 7.3 min on 16 vCPUs (Intel Xeon).", "Our DFT code, r²SCAN DFPT Γ-point phonons with their ground state (9 atoms, 432 k-points): 4.2 min on 16 vCPUs (Intel Xeon).", "pydefect, finite-size charge corrections, 11 runs: 3 to 5 s each on 4 vCPUs, summing to 40 s.", "Its runs, timed or not, include those on the perfect crystal, and the semilocal search for the defect's structures."]}}